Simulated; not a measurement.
{"formula": "BaCuSi2P3", "space_group": "P2_1/m", "property": "point defect", "of": {"defect": "As on P's site", "site": ["P", "4f", 0.3785, 0.5539, 0.2467]}, "method": {"name": "HSE06 supercell at one k-point, with the atoms held where r²SCAN left them after a search in PBEsol, and corrected for its size", "program": "VASP 6.6.1, with our DFT code for the band gap and the permittivities, and pydefect 0.10.1 for the correction", "known_error": "This sort of defect wasn't checked systematically, but donors' levels deeper than 0.1 eV were 0.3 eV from measured ones on average, and anion vacancies' 0.5 eV."}, "notes": ["VASP then ran HSE06 on one of the defect's structures and on the perfect cell, with the atoms held. Those are the states that were stable in r²SCAN or might become so, and the hybrid hasn't tested any other charge. The valence-band top is the perfect cell's highest level, moved by r²SCAN's step from its k-point to the true top, and the gap of 1.1 eV is HSE06's by our DFT code.", "An electron that might trap itself beside it wasn't sought. Only the nearest neighbours are listed, so longer bonds may be left out."], "values": {"host_band_gap_eV": 1.14, "stable_charges": [0], "transition_levels": []}, "structure": {"cell": {"a": 4.56, "b": 10.198, "c": 6.97, "beta": 109.24}, "sites": [["Ba", "2e", 0.2207, 0.25, 0.0088], ["Cu", "2e", 0.4138, 0.25, 0.5973], ["Si", "4f", 0.231, 0.559, 0.5274], ["P", "2e", 0.9147, 0.25, 0.3685], ["P", "4f", 0.3785, 0.5539, 0.2467]], "relaxed_in": "r²SCAN", "starting_structure": "a calculated one from the Open Quantum Materials Database"}, "ground_state": {"method": "r²SCAN", "program": "our DFT code", "energy_above_hull_meV_per_atom": 8, "magnetic_order": "none"}, "notes_on_the_results": {"notes": ["Charges from +2 to −2 were calculated, in a supercell of 56 atoms whose images lie 9.5 Å apart. There, at one mean-value k-point, away from Γ, VASP relaxed 16 defect structures with PBEsol, and then, with r²SCAN, the best at each charge that the defect held. A relaxation stops, often at its first step in the second functional, once it is predicted to gain under 4 meV more in the first or 8 meV in the second, and that gain is counted. One that runs out of steps may have up to 50 meV left. The size correction (after Kumagai and Oba) uses a static permittivity of 13.0 to 17.2 by axis. Of two sites it is on the one that is lowest at a charge of 0, by 0.05 eV in PBEsol. Its other charges were started only there, and on another site its levels may differ.", "The defect is neutral at every Fermi level, with no level found in the gap. No positive state was found to be stable in the gap. No negative state was found to be stable in the gap.", "Counting from the valence-band top, the study from r²SCAN's energies, in the same gap, has no level in the gap.", "At a charge of 0, it has 2 Si at 2.37 Å and 1 Cu at 2.44 Å, where P had 2 Si at 2.27 Å and 1 Cu at 2.32 Å.", "The remaining notes are on the crystal's structure and ground state.", "At its size, the gap in r²SCAN is typically 20 to 40% too narrow, by our tests, and can be under half the real one."]}, "run_times": {"this_property": ["Our DFT code, r²SCAN single point (14 atoms, 40 k-points): 11 s on 4 vCPUs (AMD EPYC).", "Our DFT code, HSE06 single point with band energies (14 atoms, 48 k-points, bands at 2 k-points): 2.7 min on 16 vCPUs (AMD EPYC).", "Our DFT code, r²SCAN single point with band energies (14 atoms, 81 k-points, bands at 4 k-points): 10 s on 4 vCPUs (AMD EPYC).", "Our DFT code, r²SCAN DFPT Γ-point phonons, permittivity and Born charges with their ground state (14 atoms, 90 k-points, further k-points of its own for the field's response): 2.5 min on 16 vCPUs (AMD EPYC).", "pydefect, finite-size charge corrections, 12 runs: 2 to 4 s each on 4 vCPUs, summing to 28 s.", "Its runs, timed or not, include those on the perfect crystal, and the semilocal search for the defect's structures."]}}